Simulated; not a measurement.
{"formula": "ThTe3", "space_group": "P2_1/m", "property": "phonon spectrum", "method": {"name": "harmonic phonons by finite displacements in r²SCAN+rVV10", "program": "The DFT code for the forces and phonopy 4.13 for the interpolation, with our own scripts for the force constants and sums", "known_error": "In our tests of r²SCAN on insulators without moments, the highest optical frequency at Γ, without any longitudinal shift, was typically 1.3% from the measured one (91 crystals) and the entropy at 298 K 1.2% (62), with nine in ten within about 6 and 4%, but one soft polar mode was 30% too low."}, "notes": ["The force constants are from frozen waves at 8 distinct wavevectors, on a superlattice that is at least 8 Å across.", "The LO–TO splitting is from Born charges and ε∞ found by perturbation theory with r²SCAN.", "The optical frequencies at Γ are without the shift of the longitudinal modes.", "The sums over the modes are given whether or not the crystal survives to each temperature, and leave out anharmonicity and thermal expansion.", "An instability between the calculated wavevectors could be missed, as could a weak one to a uniform strain.", "The Debye temperature is that of a Debye spectrum with the same mean frequency, and can lie far from the usual one, which rests on the sound waves.", "The dispersion's lines are in the reciprocal axes of the conventional cell, and run from Γ up to the wave that doubles the primitive cell. A point with * is interpolated, which is least sure for the lowest branches, and can make a real mode imaginary. At ζ = 0 the longitudinal modes have their shift for that direction. On a superlattice under 10 Å across, a low mode with * can be off by half or more, as one was in our test of HfVGe.", "Wavevectors q are in the reciprocal axes of the conventional cell.", "The vibrations are calculated without spin–orbit coupling, which can shift them with such heavy atoms.", "The remaining notes are on the crystal's structure and ground state.", "Without spin–orbit coupling, a narrow gap in r²SCAN+rVV10 of a compound of Sb, Te, Hg or Tl can be too wide as well as too narrow.", "With spin–orbit coupling a gap in r²SCAN+rVV10 is usually too narrow, so it needn't be nearer the real one than the gap without."], "caution": "Some of these results are doubtful; see the notes after them.", "structure": {"cell": {"a": 6.216, "b": 4.414, "c": 10.506, "beta": 97.71}, "sites": [["Th", "2e", 0.2148, 0.25, 0.341], ["Te", "2e", 0.0549, 0.25, 0.8314], ["Te", "2e", 0.6137, 0.25, 0.8437], ["Te", "2e", 0.7351, 0.25, 0.4367]], "relaxed_in": "r²SCAN+rVV10", "starting_structure": "a calculated one from the Materials Project"}, "values": {"has_imaginary_modes": false, "highest_frequency_cm-1": 202, "optical_frequencies_at_gamma_cm-1": [31, 35, 42, 43, 63, 64, 65, 88, 94, 101, 105, 105, 112, 117, 120, 131, 135, 138, 145, 187, 188], "highest_longitudinal_frequency_at_gamma_cm-1": 190, "frequencies_at_zone_boundary_cm-1": {"q = (0, 0, 1/2)": [12, 16, 26, 28, 36, 38, 43, 55, 64, 64, 89, 94, 101, 104, 108, 111, 117, 120, 131, 135, 138, 150, 188, 190], "q = (1/2, 0, 0)": [28, 30, 32, 39, 57, 60, 63, 65, 72, 74, 90, 90, 103, 103, 116, 118, 118, 119, 135, 137, 140, 143, 200, 202], "q = (1/2, 0, 1/2)": [30, 30, 33, 34, 56, 59, 66, 67, 72, 74, 90, 90, 102, 104, 116, 117, 118, 119, 135, 137, 140, 144, 200, 202], "q = (0, 1/2, 0)": [30, 30, 43, 43, 45, 45, 71, 71, 92, 92, 94, 94, 103, 103, 107, 107, 120, 120, 130, 130, 138, 138, 185, 185], "q = (0, 1/2, 1/2)": [30, 30, 44, 44, 45, 45, 69, 69, 92, 92, 95, 95, 103, 103, 108, 108, 120, 120, 130, 130, 138, 138, 185, 185], "q = (1/2, 1/2, 0)": [45, 45, 59, 59, 64, 64, 68, 68, 95, 95, 100, 100, 105, 105, 114, 114, 118, 118, 130, 130, 140, 140, 199, 199], "q = (1/2, 1/2, 1/2)": [45, 45, 58, 58, 62, 62, 70, 70, 95, 95, 100, 100, 104, 104, 114, 114, 117, 117, 130, 130, 140, 140, 199, 199]}, "dispersion_cm-1": {"(ζ, 0, 0)": {"ζ = 0": [0, 0, 0, 31, 36, 42, 43, 63, 64, 65, 88, 94, 103, 105, 105, 112, 117, 120, 131, 138, 143, 145, 187, 188], "ζ = 1/8*": [8, 9, 20, 36, 40, 41, 47, 63, 65, 66, 88, 94, 101, 104, 109, 115, 117, 120, 132, 135, 144, 146, 189, 190], "ζ = 1/4*": [16, 17, 36, 38, 46, 49, 54, 61, 68, 69, 88, 93, 100, 104, 112, 117, 120, 122, 129, 134, 143, 147, 194, 195], "ζ = 3/8*": [24, 25, 35, 41, 55, 57, 61, 62, 71, 73, 89, 92, 101, 104, 114, 118, 119, 122, 130, 137, 141, 145, 198, 200], "ζ = 1/2": [28, 30, 32, 39, 57, 60, 63, 65, 72, 74, 90, 90, 103, 103, 116, 118, 118, 119, 135, 137, 140, 143, 200, 202]}, "(0, ζ, 0)": {"ζ = 0": [0, 0, 0, 31, 35, 42, 43, 64, 64, 65, 88, 94, 101, 105, 105, 112, 117, 131, 135, 138, 145, 151, 187, 188], "ζ = 1/8*": [12, 15, 30, 34, 34, 42, 50, 62, 69, 69, 90, 93, 101, 104, 106, 110, 121, 129, 133, 137, 142, 151, 186, 187], "ζ = 1/4*": [24, 29, 30, 34, 42, 53, 62, 63, 77, 79, 93, 93, 101, 103, 106, 107, 124, 125, 131, 135, 138, 148, 185, 186], "ζ = 3/8*": [29, 30, 39, 39, 44, 47, 66, 74, 85, 88, 97, 98, 99, 101, 106, 108, 120, 122, 129, 132, 136, 143, 185, 186], "ζ = 1/2": [30, 30, 43, 43, 45, 45, 71, 71, 92, 92, 94, 94, 103, 103, 107, 107, 120, 120, 130, 130, 138, 138, 185, 185]}, "(0, 0, ζ)": {"ζ = 0": [0, 0, 0, 31, 35, 42, 43, 63, 64, 65, 88, 94, 101, 105, 105, 112, 117, 120, 131, 135, 138, 150, 188, 190], "ζ = 1/8*": [4, 6, 9, 30, 35, 42, 43, 63, 63, 65, 88, 94, 101, 105, 106, 112, 117, 120, 131, 135, 138, 150, 188, 190], "ζ = 1/4*": [8, 11, 17, 29, 35, 40, 43, 60, 64, 64, 88, 94, 101, 104, 107, 112, 117, 120, 131, 135, 138, 150, 188, 190], "ζ = 3/8*": [11, 14, 23, 28, 35, 39, 43, 57, 64, 64, 89, 94, 101, 104, 108, 111, 117, 120, 131, 135, 138, 150, 188, 190], "ζ = 1/2": [12, 16, 26, 28, 36, 38, 43, 55, 64, 64, 89, 94, 101, 104, 108, 111, 117, 120, 131, 135, 138, 150, 188, 190]}}, "density_of_states": {"bin_width_cm-1": 20, "percent_of_modes": [1, 9, 17, 11, 15, 18, 17, 5, 0, 8, 0]}, "mean_frequency_cm-1": 97, "mean_frequency_by_element_cm-1": {"Th": 97, "Te": 97}, "debye_temperature_of_the_mean_frequency_K": 187, "widest_gap_cm-1": 34, "branch_groups": [{"branches": 22, "range_cm-1": [0, 151], "kinetic_energy_percent": {"Te": 73, "Th": 27}}, {"branches": 2, "range_cm-1": [185, 202], "kinetic_energy_percent": {"Te": 94}}], "zero_point_energy_meV_per_atom": 18.1, "vibrational_free_energy_meV_per_atom": {"50 K": 16, "100 K": 8, "200 K": -24, "298 K": -67, "600 K": -245, "1000 K": -541}, "vibrational_entropy_J_per_K_mol_atoms": {"50 K": 9.6, "100 K": 21.9, "200 K": 37.6, "298 K": 47.2, "600 K": 64.5, "1000 K": 77.1}, "isochoric_heat_capacity_J_per_K_mol_atoms": {"50 K": 14.0, "100 K": 20.8, "200 K": 23.8, "298 K": 24.4, "600 K": 24.8, "1000 K": 24.9}, "isochoric_specific_heat_at_298_K_J_per_g_K": 0.159, "mean_on_site_force_constant_N_per_m": {"Th": 155, "Te": 87}, "rms_displacement_along_one_axis_at_298_K_Å": {"Th": 0.1, "Te": 0.123}, "rms_displacement_along_one_axis_at_0_K_Å": {"Th": 0.032, "Te": 0.042}, "rms_displacement_by_axis_at_298_K_Å": {"Th": {"a": 0.102, "b": 0.086, "c": 0.11}, "Te": {"a": 0.112, "b": 0.121, "c": 0.133}}}, "ground_state": {"method": "r²SCAN+rVV10", "program": "dft", "energy_above_hull_meV_per_atom": 0, "magnetic_order": "none"}, "notes_on_the_results": {"notes": ["The zone's boundary is listed only where a wave doubles the cell. The softest mode there has 59% of its kinetic energy on Te and 41% on Th, and moves the atoms mostly along a.", "The displacements are rough, since they rest on long waves that slide layers, chains or molecules past one another."]}, "run_times": {"this_property": ["r²SCAN+rVV10 single point, 65 runs: from 11 s (8 atoms, 192 k-points) to 52 s (16 atoms, 96 k-points) on 16 vCPUs, summing to 36 min.", "r²SCAN DFPT permittivity and Born charges with their ground state (8 atoms, 144 k-points, 540-point k-mesh for the density and further k-points of its own for the field's response): 3.0 min on 16 vCPUs (AMD EPYC).", "phonopy, phonon spectrum and thermal properties from given force constants (8 atoms): 2 s on 4 vCPUs (Intel Xeon).", "phonopy, phonon density of states from given force constants (8 atoms): 1 s on 4 vCPUs (Intel Xeon).", "phonopy, phonon dispersion from given force constants (8 atoms): 1 s on 4 vCPUs (Intel Xeon).", "Together these used 10 vCPU-hours."]}}